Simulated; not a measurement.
{"formula": "Ag2GeS3", "space_group": "Cmc2_1", "property": "Bader charges", "method": {"name": "r²SCAN, with Bader's analysis of the density", "program": "our DFT code", "known_error": "In our tests on over 100 crystals, our DFT code's and VASP's mean charges of an element differed by 0.01 e in the median, and by about 0.3 e at most, in perchlorates, where our DFT code's match a calculation with all the electrons."}, "notes": ["A Bader charge is not an oxidation state: in a salt it's usually smaller, and in an alloy it also counts how the atoms share the space.", "Our own script averages the atoms' charges, and gives any maximum of the density on a bond between two like atoms of a non-metal or metalloid to those atoms.", "The remaining notes are on the crystal's structure and ground state.", "r²SCAN puts Cu's and Ag's filled d levels too high, so such a compound's gap is typically 0.6 to 1.1 eV too narrow, and can close."], "structure": {"cell": {"a": 11.823, "b": 7.039, "c": 6.45}, "sites": [["Ag", "8b", 0.1553, 0.1472, 0], ["Ge", "4a", 0, 0.3411, 0.4718], ["S", "4a", 0, 0.3587, 0.8354], ["S", "8b", 0.1563, 0.196, 0.389]], "relaxed_in": "r²SCAN", "starting_structure": "a calculated one from the Materials Project"}, "values": {"mean_charges_e": {"Ag": 0.46, "Ge": 1.39, "S": -0.77}, "mean_basin_volumes_Å3": {"Ag": 21.8, "Ge": 13.5, "S": 25.7}}, "ground_state": {"method": "r²SCAN", "program": "our DFT code", "energy_above_hull_meV_per_atom": 0, "magnetic_order": "none"}, "run_times": {"this_property": ["Our DFT code, r²SCAN single point with Bader charges (12 atoms, 160 k-points): 33 s on 4 vCPUs (Intel Xeon)."]}}